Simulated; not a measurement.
{"formula": "RbAg3Se2", "space_group": "C2/m", "property": "electric field gradients and quadrupole couplings", "method": {"name": "r²SCAN", "program": "dft", "known_error": "In our tests on 74 crystals, 83 quadrupole couplings of various elements lay typically 10% from the measured ones, and within 25% four times in five, though small ones can be far off."}, "notes": ["The gradients are for atoms at rest. Vzz is the tensor's principal value of largest size. A coupling is the size of eQVzz/h, for the isotope's tabulated quadrupole moment Q (Stone, IAEA, INDC(NDS)-0833, 2021). A site's number counts its element's sites in the structure's order.", "The remaining notes are on the crystal's structure and ground state.", "r²SCAN puts Cu's and Ag's filled d levels too high, so such a compound's gap is typically 0.6 to 1.1 eV too narrow, and can close."], "caution": "Some of these results are doubtful; see the notes after them.", "values": {"sites": {"Rb": {"Vzz_1e21_V_per_m2": -2.0, "asymmetry": 0.34, "Vzz_axis": "at 41° to its shortest bond (to Se)", "isotope": "87Rb", "quadrupole_coupling_size_MHz": 6.45, "highest_NQR_line_MHz": 3.29}, "Ag1": {"Vzz_1e21_V_per_m2": 11.9, "asymmetry": 0.24}, "Ag2": {"Vzz_1e21_V_per_m2": -8.03, "asymmetry": 0.71}, "Ag3": {"Vzz_1e21_V_per_m2": 9.4, "asymmetry": 0.52}, "Se1": {"Vzz_1e21_V_per_m2": 3.88, "asymmetry": 0.85}, "Se2": {"Vzz_1e21_V_per_m2": 8.16, "asymmetry": 0.52}}}, "structure": {"cell": {"a": 16.639, "b": 4.396, "c": 8.995, "beta": 113.53}, "sites": [["Rb", "4i", 0.1351, 0, 0.0476], ["Ag", "4i", 0.0585, 0, 0.406], ["Ag", "4i", 0.3112, 0, 0.561], ["Ag", "4i", 0.4094, 0, 0.3585], ["Se", "4i", 0.1992, 0, 0.6996], ["Se", "4i", 0.4799, 0, 0.7808]], "relaxed_in": "r²SCAN", "starting_structure": "a measured one from the Crystallography Open Database"}, "ground_state": {"method": "r²SCAN", "program": "dft", "energy_above_hull_meV_per_atom": 0, "magnetic_order": "none"}, "notes_on_the_results": {"notes": ["Where the asymmetry is near 1, Vzz's sign and axis say little.", "The remaining notes are on the crystal's structure and ground state.", "Learned potentials relaxed some other structures of this formula and put them higher, and DFT didn't calculate them, so one may still be lower."]}, "run_times": {"this_property": ["r²SCAN single point with electric field gradients (12 atoms, 144 k-points): 27 s on 4 vCPUs (AMD EPYC)."]}}